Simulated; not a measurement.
{"formula": "Ba2PuTcO6", "space_group": "Fm-3m", "property": "effective masses", "method": {"name": "r²SCAN without spin–orbit coupling or phonons, as the bare bands' conductivity masses, averaged over each edge's carriers at 300 K", "program": "The DFT code and BoltzTraP2 26.3.1"}, "notes": ["The distance to the next band is the least at one k-point, among the states within 0.1 eV of the edge.", "The masses are averaged over magnetic domains.", "The moments are held in their order, which a real crystal may have lost at 300 K. Another order, even of nearly the same energy, can halve or double a heavy mass.", "In reality an actinide's 5f bands are much changed by spin–orbit coupling and by correlation, which are left out, so the figures for any edge that is made of them are only a rough guide.", "The remaining notes are on the crystal's structure and ground state.", "A partly filled 5f shell has several states in r²SCAN, and a calculation can end in one that is up to 0.1 eV per atom above the lowest, with another gap and another ranking of the magnetic orders.", "r²SCAN puts the filled 5f levels of plutonium too high and the empty ones too low, so the real gap may be much wider than r²SCAN's, as it was by 1.5 to 2 eV in our tests of three dioxides.", "r²SCAN can choose the wrong magnetic order, or give one to a crystal that really has none."], "caution": "Some of these results are doubtful; see the notes after them.", "structure": {"cell": {"a": 8.44}, "sites": [["Ba", "8c", 0.25, 0.25, 0.25], ["Pu", "4a", 0, 0, 0], ["Tc", "4b", 0.5, 0.5, 0.5], ["O", "24e", 0.2612, 0, 0]], "relaxed_in": "r²SCAN", "starting_structure": "a calculated one from the Alexandria database"}, "values": {"electron_mass_mₑ": 47, "electron_density_of_states_mass_mₑ": 23, "effective_density_of_conduction_states_at_300_K_per_cm3": 2.8e+21, "distance_to_the_next_conduction_band_of_its_spin_eV": 0.38, "hole_mass_mₑ": 7.3, "hole_density_of_states_mass_mₑ": 15, "effective_density_of_valence_states_at_300_K_per_cm3": 1.4e+21, "distance_to_the_next_valence_band_of_its_spin_eV": 0.03}, "ground_state": {"method": "r²SCAN", "program": "dft", "energy_above_hull_meV_per_atom": 6, "magnetic_order": "antiferromagnetic"}, "notes_on_the_results": {"notes": ["HSE06 puts a band edge in another valley, so the masses may differ from these.", "The gap of these bands, 1.12 eV, is well under HSE06's, 2.71, so their edges may be other states than the real ones, or have other shapes.", "The magnetic cell is twice as large as the crystal's primitive cell. That folds the bands, so the next band can be the same one, brought from another wavevector.", "The remaining notes are on the crystal's structure and ground state.", "The ground state's moments on plutonium are the spins alone, without the orbital moments that spin–orbit coupling brings. The real moments on plutonium, and their order, may be quite different, or they may vanish.", "In its magnetic order, a distortion strains the crystal by up to 0.2% and shifts atoms by up to 0.03 Å, which is averaged out in the structure that is given."], "on_the_method": {"known_error": "We have no test on magnets or on bands as narrow as its electrons' and holes', whose masses depend strongly on the functional, and whose real carriers often hop as small polarons."}}, "run_times": {"this_property": ["r²SCAN single point with band energies, 6 runs (20 atoms, 32 k-points, spin-polarised): from 22 s (bands at 28 k-points) to 2.4 min (bands at 320 k-points) on 16 vCPUs, summing to 8.5 min.", "r²SCAN single point with band energies (20 atoms, 32 k-points, bands at 2 k-points, spin-polarised): 1.8 min on 4 vCPUs (Intel Xeon).", "BoltzTraP2, band interpolation and Boltzmann transport (20 atoms, 16 bands, 167 irreducible k-points): 8 s on 4 vCPUs (AMD EPYC).", "Together these used 2.4 vCPU-hours."]}}